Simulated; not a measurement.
{"material": "Al₀.₆₈₇₅Ga₀.₃₁₂₅N/AlN on AlN(0001)", "family": "junctions of wurtzite nitrides and oxides", "design": {"substrate": "AlN", "face": "0001", "first": "Al0.6875Ga0.3125N", "second": "AlN"}, "junction": "Al₀.₆₈₇₅Ga₀.₃₁₂₅N/AlN on AlN(0001)", "substrate": "AlN", "face": "0001", "method": "VASP. Each layer is strained to the substrate's lattice and relaxed in r²SCAN+rVV10. Its band edges are HSE06's, plus the shift that spin–orbit coupling gives the valence edge in r²SCAN. A superlattice of the two, relaxed in r²SCAN, lines them up. An alloy's conduction edge is the centre of its lowest unfolded valley.", "check_against_measurements": {"summary": "Against ten measured wurtzite junctions, all with GaN or ZnO as one side, changes in the barrier for holes were worse than predicting none. That comes from ScAlN on GaN, which missed a second-hand value (Jin et al., 2020, as quoted by Lonergan et al., 2026) by 0.79 eV. Our DFT code gives the same barrier within 0.01, and the cause is unchecked. Scandium was left out of these rules after that was seen. The other nine missed by 0.07 on average, where their measured barriers average only 0.11 and none is over 0.25, so they miss the bar too. Of four barriers for electrons, two came out at about half the measured value, and one at over twice it. Larger barriers are unchecked, and the gaps weren't scored.", "properties": {"barrier for electrons": {"bar": "missed, with only four measured junctions against the six needed, which were 0.18 eV off on barriers that average 0.33", "least_change_taken_as_resolved": "0.35 eV"}, "barrier for holes": {"bar": "missed, with an error in a change of 0.25 eV, or 0.09 without one junction with scandium, where predicting no change has 0.17 and the bar is half of that", "least_change_taken_as_resolved": "0.35 eV"}}, "failed": {"barrier for holes, counting one junction with scandium, which was then left out of the family": "an error in a change of 0.25 eV, against a bar of 0.09 and 0.17 for predicting no change"}}, "limits": "The atoms are at rest and the interfaces abrupt. Each layer is taken as coherent and uniform, whether or not it could be grown so. This method's gaps are mostly too small, by up to about 0.3 eV in cubic III–V compounds, 0.5 in cubic II–VI ones and 0.9 in ZnO, so it can close a narrow gap that is really open. On this polar face the layers' polarisation gives them fields. The barriers are the steps at the interfaces, without those. An alloy's small cell can split its top valence bands without any strain, which lifts its valence edge. The small cell also mixes the valleys, so the conduction edge can lie 0.3 eV above the cell's lowest level, and is then uncertain by about 0.1. The line-up is the mean over two cuts of the alloy's cell, of which the first is shown.", "definition": "A barrier is the step in energy that a carrier meets in passing from the first layer into the second, as the mean of the superlattice's two interfaces. For electrons it is the second layer's conduction edge less the first's, and for holes the first layer's valence edge less the second's.", "barriers_eV": {"HSE06": {"electrons": 0.56, "holes": 0.278}, "HSE06 with spin–orbit coupling": {"electrons": 0.56, "holes": 0.279}}, "alignment_as_calculated": "of type I, with both carriers in the first layer, though its smaller barrier is near enough to zero for the method's error to change the type", "fields_along_0001_in_the_superlattices_layers_MV_per_cm": [-2.4, 2.1], "first_layer": {"material": "Al0.6875Ga0.3125N", "cell": "one special quasirandom structure of 32 atoms", "unstrained_a_by_Vegards_law_A": 3.127, "mean_strain_in_plane_percent": -0.8, "strain_along_growth_axis_percent": 0.57, "mean_tensile_stress_in_plane_GPa": -3.7, "mean_bond_lengths_A": {"Al–N": 1.884, "Ga–N": 1.934}, "band_gap_eV": {"HSE06": 4.799, "HSE06 with spin–orbit coupling": 4.797}, "HSE06_valleys_above_conduction_edge_eV": {"Γ": [0.0], "U": [1.1, 1.11, 1.1], "K": [1.39], "M": [1.96, 2.02, 1.96]}, "r2SCAN_splitting_of_top_two_valence_bands_by_strain_and_the_cells_low_symmetry_eV": 0.019, "structure_before_relaxing": {"cell_A": [[6.204, 0.0, 0.0], [-3.102, 5.373, 0.0], [0.0, 0.0, 10.121]], "symbols": ["Al", "N", "Al", "N", "Al", "N", "Ga", "N", "Al", "N", "Al", "N", "Al", "N", "Ga", "N", "Al", "N", "Ga", "N", "Al", "N", "Ga", "N", "Ga", "N", "Al", "N", "Al", "N", "Al", "N"], "positions_A": [[-0.0, 1.791, 1.265], [-0.0, 1.791, 3.163], [1.551, 0.895, 3.795], [1.551, 0.895, 0.633], [-0.0, 1.791, 6.325], [-0.0, 1.791, 8.223], [1.551, 0.895, 8.856], [1.551, 0.895, 5.693], [-1.551, 4.477, 1.265], [-1.551, 4.477, 3.163], [-0.0, 3.582, 3.795], [-0.0, 3.582, 0.633], [-1.551, 4.477, 6.325], [-1.551, 4.477, 8.223], [-0.0, 3.582, 8.856], [-0.0, 3.582, 5.693], [3.102, 1.791, 1.265], [3.102, 1.791, 3.163], [4.653, 0.895, 3.795], [4.653, 0.895, 0.633], [3.102, 1.791, 6.325], [3.102, 1.791, 8.223], [4.653, 0.895, 8.856], [4.653, 0.895, 5.693], [1.551, 4.477, 1.265], [1.551, 4.477, 3.163], [3.102, 3.582, 3.795], [3.102, 3.582, 0.633], [1.551, 4.477, 6.325], [1.551, 4.477, 8.223], [3.102, 3.582, 8.856], [3.102, 3.582, 5.693]]}, "structure_after_relaxing": {"cell_A": [[6.204, 0.0, 0.0], [-3.102, 5.373, 0.0], [0.0, 0.0, 10.129]], "symbols": ["Al", "N", "Al", "N", "Al", "N", "Ga", "N", "Al", "N", "Al", "N", "Al", "N", "Ga", "N", "Al", "N", "Ga", "N", "Al", "N", "Ga", "N", "Ga", "N", "Al", "N", "Al", "N", "Al", "N"], "positions_A": [[0.004, 1.792, 1.281], [0.033, 1.812, 3.172], [1.553, 0.895, 3.788], [1.551, 0.893, 0.696], [0.008, 1.793, 6.298], [0.006, 1.79, 8.177], [1.551, 0.892, 8.864], [1.554, 0.895, 5.687], [-1.556, 4.474, 1.279], [-1.554, 4.476, 3.183], [-0.007, 3.581, 3.801], [-0.036, 3.563, 0.673], [-1.554, 4.478, 6.296], [-1.586, 4.461, 8.188], [-0.005, 3.582, 8.852], [-0.002, 3.583, 5.697], [3.099, 1.799, 1.268], [3.068, 1.815, 3.16], [4.65, 0.903, 3.81], [4.655, 0.934, 0.679], [3.094, 1.796, 6.312], [3.096, 1.83, 8.2], [4.653, 0.898, 8.85], [4.65, 0.896, 5.758], [1.558, 4.471, 1.275], [1.553, 4.438, 3.221], [3.108, 3.579, 3.804], [3.141, 3.563, 0.614], [1.553, 4.468, 6.309], [1.584, 4.455, 8.205], [3.106, 3.581, 8.846], [3.104, 3.58, 5.693]]}}, "second_layer": {"material": "AlN", "cell": "four atoms", "unstrained_a_by_Vegards_law_A": 3.102, "mean_strain_in_plane_percent": 0.0, "strain_along_growth_axis_percent": 0.0, "mean_tensile_stress_in_plane_GPa": 0.0, "mean_bond_lengths_A": {"Al–N": 1.888}, "band_gap_eV": {"HSE06": 5.637, "HSE06 with spin–orbit coupling": 5.636}, "HSE06_valleys_above_conduction_edge_eV": {"Γ": [-0.0], "U": [0.67, 0.67, 0.67], "K": [0.71], "M": [1.55, 1.55, 1.55]}, "r2SCAN_splitting_of_top_two_valence_bands_eV": 0.223, "structure_before_relaxing": {"cell_A": [[3.102, 0.0, 0.0], [-1.551, 2.686, 0.0], [0.0, 0.0, 4.97]], "symbols": ["Al", "N", "Al", "N"], "positions_A": [[-0.0, 1.791, 1.242], [-0.0, 1.791, 3.106], [1.551, 0.895, 3.728], [1.551, 0.895, 0.621]]}, "structure_after_relaxing": {"cell_A": [[3.102, 0.0, 0.0], [-1.551, 2.686, 0.0], [0.0, 0.0, 4.97]], "symbols": ["Al", "N", "Al", "N"], "positions_A": [[0.0, 1.791, 1.226], [-0.0, 1.791, 3.123], [1.551, 0.895, 3.711], [1.551, 0.895, 0.638]]}}, "superlattice_before_relaxing": {"cell_A": [[6.204, 0.0, 0.0], [-3.102, 5.373, 0.0], [0.0, 0.0, 30.104]], "symbols": ["Al", "N", "Al", "N", "Al", "N", "Ga", "N", "Al", "N", "Al", "N", "Al", "N", "Ga", "N", "Al", "N", "Ga", "N", "Al", "N", "Ga", "N", "Ga", "N", "Al", "N", "Al", "N", "Al", "N", "Al", "N", "Al", "N", "Al", "N", "Al", "N", "Al", "N", "Ga", "N", "Ga", "N", "Al", "N", "Al", "N", "Al", "N", "Al", "N", "Al", "N", "Al", "N", "Al", "N", "Al", "N", "Al", "N", "Al", "N", "Al", "N", "Al", "N", "Al", "N", "Al", "N", "Al", "N", "Al", "N", "Al", "N", "Al", "N", "Al", "N", "Al", "N", "Al", "N", "Al", "N", "Al", "N", "Al", "N", "Al", "N"], "positions_A": [[0.004, 1.792, 1.281], [0.033, 1.812, 3.172], [1.553, 0.895, 3.788], [1.551, 0.893, 0.696], [0.008, 1.793, 6.298], [0.006, 1.79, 8.177], [1.551, 0.892, 8.864], [1.554, 0.895, 5.687], [-1.556, 4.474, 1.279], [-1.554, 4.476, 3.183], [-0.007, 3.581, 3.801], [-0.036, 3.563, 0.673], [-1.554, 4.478, 6.296], [-1.586, 4.461, 8.188], [-0.005, 3.582, 8.852], [-0.002, 3.583, 5.697], [3.099, 1.799, 1.268], [3.068, 1.815, 3.16], [4.65, 0.903, 3.81], [4.655, 0.934, 0.679], [3.094, 1.796, 6.312], [3.096, 1.83, 8.2], [4.653, 0.898, 8.85], [4.65, 0.896, 5.758], [1.558, 4.471, 1.275], [1.553, 4.438, 3.221], [3.108, 3.579, 3.804], [3.141, 3.563, 0.614], [1.553, 4.468, 6.309], [1.584, 4.455, 8.205], [3.106, 3.581, 8.846], [3.104, 3.58, 5.693], [0.004, 1.792, 11.411], [0.033, 1.812, 13.301], [1.553, 0.895, 13.918], [1.551, 0.893, 10.826], [-1.556, 4.474, 11.408], [-1.554, 4.476, 13.312], [-0.007, 3.581, 13.93], [-0.036, 3.563, 10.803], [3.099, 1.799, 11.397], [3.068, 1.815, 13.289], [4.65, 0.903, 13.939], [4.655, 0.934, 10.808], [1.558, 4.471, 11.405], [1.553, 4.438, 13.35], [3.108, 3.579, 13.933], [3.141, 3.563, 10.744], [-0.0, 1.791, 16.42], [-0.0, 1.791, 18.317], [1.551, 0.895, 18.905], [1.551, 0.895, 15.832], [-0.0, 1.791, 21.39], [-0.0, 1.791, 23.287], [1.551, 0.895, 23.875], [1.551, 0.895, 20.802], [-0.0, 1.791, 26.36], [-0.0, 1.791, 28.257], [1.551, 0.895, 28.845], [1.551, 0.895, 25.772], [-1.551, 4.477, 16.42], [-1.551, 4.477, 18.317], [-0.0, 3.582, 18.905], [-0.0, 3.582, 15.832], [-1.551, 4.477, 21.39], [-1.551, 4.477, 23.287], [-0.0, 3.582, 23.875], [-0.0, 3.582, 20.802], [-1.551, 4.477, 26.36], [-1.551, 4.477, 28.257], [-0.0, 3.582, 28.845], [-0.0, 3.582, 25.772], [3.102, 1.791, 16.42], [3.102, 1.791, 18.317], [4.653, 0.895, 18.905], [4.653, 0.895, 15.832], [3.102, 1.791, 21.39], [3.102, 1.791, 23.287], [4.653, 0.895, 23.875], [4.653, 0.895, 20.802], [3.102, 1.791, 26.36], [3.102, 1.791, 28.257], [4.653, 0.895, 28.845], [4.653, 0.895, 25.772], [1.551, 4.477, 16.42], [1.551, 4.477, 18.317], [3.102, 3.582, 18.905], [3.102, 3.582, 15.832], [1.551, 4.477, 21.39], [1.551, 4.477, 23.287], [3.102, 3.582, 23.875], [3.102, 3.582, 20.802], [1.551, 4.477, 26.36], [1.551, 4.477, 28.257], [3.102, 3.582, 28.845], [3.102, 3.582, 25.772]]}, "superlattice_after_relaxing": {"cell_A": [[6.204, 0.0, 0.0], [-3.102, 5.373, 0.0], [0.0, 0.0, 30.104]], "symbols": ["Al", "N", "Al", "N", "Al", "N", "Ga", "N", "Al", "N", "Al", "N", "Al", "N", "Ga", "N", "Al", "N", "Ga", "N", "Al", "N", "Ga", "N", "Ga", "N", "Al", "N", "Al", "N", "Al", "N", "Al", "N", "Al", "N", "Al", "N", "Al", "N", "Al", "N", "Ga", "N", "Ga", "N", "Al", "N", "Al", "N", "Al", "N", "Al", "N", "Al", "N", "Al", "N", "Al", "N", "Al", "N", "Al", "N", "Al", "N", "Al", "N", "Al", "N", "Al", "N", "Al", "N", "Al", "N", "Al", "N", "Al", "N", "Al", "N", "Al", "N", "Al", "N", "Al", "N", "Al", "N", "Al", "N", "Al", "N", "Al", "N"], "positions_A": [[0.003, 1.792, 1.26], [0.034, 1.812, 3.158], [1.552, 0.895, 3.777], [1.55, 0.893, 0.664], [0.007, 1.793, 6.288], [0.006, 1.791, 8.172], [1.552, 0.892, 8.854], [1.553, 0.895, 5.68], [-1.552, 4.478, 1.269], [-1.551, 4.477, 3.177], [-0.008, 3.58, 3.792], [-0.037, 3.563, 0.644], [-1.554, 4.478, 6.284], [-1.586, 4.461, 8.18], [-0.005, 3.583, 8.843], [-0.002, 3.582, 5.692], [3.098, 1.792, 1.259], [3.067, 1.812, 3.154], [4.651, 0.903, 3.797], [4.653, 0.935, 0.652], [3.094, 1.796, 6.299], [3.096, 1.83, 8.193], [4.652, 0.898, 8.841], [4.65, 0.896, 5.752], [1.55, 4.474, 1.27], [1.55, 4.438, 3.218], [3.109, 3.578, 3.788], [3.138, 3.564, 0.643], [1.553, 4.468, 6.297], [1.584, 4.455, 8.198], [3.107, 3.581, 8.834], [3.104, 3.579, 5.684], [0.005, 1.792, 11.4], [0.035, 1.812, 13.293], [1.552, 0.895, 13.907], [1.552, 0.893, 10.822], [-1.556, 4.475, 11.399], [-1.554, 4.476, 13.308], [-0.007, 3.58, 13.92], [-0.036, 3.563, 10.799], [3.1, 1.799, 11.389], [3.068, 1.816, 13.286], [4.652, 0.904, 13.928], [4.655, 0.935, 10.804], [1.56, 4.47, 11.395], [1.554, 4.438, 13.347], [3.109, 3.58, 13.927], [3.142, 3.563, 10.737], [0.008, 1.794, 16.427], [0.004, 1.792, 18.321], [1.551, 0.895, 18.917], [1.552, 0.896, 15.812], [-0.0, 1.791, 21.4], [-0.001, 1.791, 23.294], [1.551, 0.896, 23.886], [1.551, 0.895, 20.809], [0.001, 1.79, 26.375], [0.001, 1.789, 28.268], [1.551, 0.894, 28.867], [1.551, 0.896, 25.778], [-1.55, 4.479, 16.418], [-1.55, 4.478, 18.315], [0.0, 3.582, 18.915], [-0.002, 3.581, 15.819], [-1.551, 4.477, 21.403], [-1.551, 4.477, 23.296], [0.0, 3.582, 23.888], [-0.0, 3.582, 20.808], [-1.551, 4.479, 26.372], [-1.551, 4.48, 28.264], [-0.005, 3.581, 28.858], [0.001, 3.582, 25.782], [3.096, 1.793, 16.43], [3.099, 1.792, 18.322], [4.654, 0.895, 18.908], [4.653, 0.898, 15.88], [3.103, 1.791, 21.4], [3.103, 1.791, 23.294], [4.653, 0.895, 23.889], [4.653, 0.895, 20.804], [3.101, 1.79, 26.375], [3.1, 1.789, 28.268], [4.653, 0.899, 28.863], [4.653, 0.895, 25.783], [1.551, 4.47, 16.424], [1.551, 4.474, 18.319], [3.103, 3.583, 18.915], [3.105, 3.58, 15.823], [1.551, 4.478, 21.401], [1.551, 4.478, 23.294], [3.102, 3.582, 23.889], [3.103, 3.583, 20.808], [1.551, 4.478, 26.379], [1.55, 4.478, 28.275], [3.106, 3.581, 28.859], [3.101, 3.582, 25.783]]}, "run_times": ["r²SCAN+rVV10 relaxation of a strained layer in VASP, 2 runs (4 to 32 atoms): 98 to 1,155 s each on 16 vCPUs (AMD EPYC, Intel Xeon).", "r²SCAN and HSE06 levels of a strained layer in VASP, 2 runs (4 to 32 atoms): 66 to 995 s each on 16 vCPUs (AMD EPYC).", "r²SCAN levels of a strained layer, without and with spin–orbit coupling, in VASP, 2 runs (4 to 32 atoms): 37 to 772 s each on 16 vCPUs (AMD EPYC, Intel Xeon).", "r²SCAN relaxation of the superlattice in VASP, 2 runs (96 atoms): 543 to 806 s each on 60 vCPUs (AMD EPYC, Intel Xeon)."]}